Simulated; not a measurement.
{"defect": "a vacancy of Se", "place": "1.5 Å into the monolayer WSe₂ from interface 2, monolayer WSe₂ over amorphous Al₂O₃", "stack": "amorphous Al₂O₃ on monolayer WSe₂", "series": ["the Se vacancy in a stack of amorphous Al₂O₃ on monolayer WSe₂, by its depth at interface 2, monolayer WSe₂ over amorphous Al₂O₃"], "model": "The clean cell has 220 atoms and is 13.2 × 11.4 Å in the plane. It repeats 6 Å of monolayer WSe₂ and 13 Å of amorphous Al₂O₃, with no vacuum. The periodic stack alternates unstrained monolayer WSe₂ with amorphous Al₂O₃, whose outermost O atoms are 11 Å apart, across van der Waals gaps. The oxide's faces have 2.7 H atoms per nm², in six hydroxyl groups and one water molecule that is bound to Al. The oxide was melted and quenched alone, between flat walls, on the learned potential NEP89, and then annealed on the learned potential PET-MAD, while a restraint kept the film from polarising along the normal. This one was chosen from 8 that r²SCAN+rVV10 relaxed, by their energies, gaps, built-in fields and odd coordinations. r²SCAN+rVV10 aged it by keeping whichever of 126 local disturbances lowered it, and relaxed its atoms and its period. It is one model of many possible local structures.", "method": "Plane-wave PAW DFT in our DFT code, with waves that fade out about a cutoff of 510 eV and end at 561, the one k-point (¼, ¼, ¼) and 0.01 eV of Gaussian smearing. The meta-GGA r²SCAN and the screened hybrid HSE06 each relaxed all the atoms, at a fixed lattice. In this stack r²SCAN has rVV10 and HSE06 has D3(BJ), and the others have no dispersion. In the model that corrects for periodic images, the sheet has its bulk crystal's permittivities over one layer's spacing, and a further 0.6 Å of vacuum, with smoothed edges, parts it from the insulator on each side. That width was fitted to the far atoms' potentials in 58 charged states of such stacks with glasses, and in five with h-BN. The learned potential PET-MAD, which knows no charge, relaxed 48 starts near this site and proposed 6 forms. Rough neutral single points, and then the relaxed states' orbitals, suggested which charges could be stable with the Fermi level between about -0.2 and 2.0 eV on HSE06's scale below. No charge past ±4 was tried, nor past ±2 in a cell that differs from the clean one only by an O atom or an added H. r²SCAN relaxed the likeliest forms, and some that were built by rule, with the charge +4, +3, +2, +1, 0, −1, −2, −3 or −4. In each charge that it held, it also relaxed any new form among the lowest two that another learned potential found from those forms and 32 or more distortions. That search had two rounds, whose starts and forms are counted together, repeats included. The second had more and other distortions, and handed up to twice as many forms to r²SCAN. HSE06 relaxed the lowest of them and further starts, with the charge +1, 0, −1 or −2. Each charge's lowest state was then solved again, in every functional, with a free spin and a search for lower electronic states. A charge counts only if it stays at the defect. Its periodic images are removed by this study's own solution of Komsa and Pasquarello's model, with a Gaussian charge and a fitted dipole between layers of calculated permittivity, lined up at the far atoms. As a check, HSE06 relaxed each state again in a cell of twice the area, without that search. A layer's band edges are calculated apart, in the same functional on a k-mesh, and lined up by the potential at its inner atoms. They are the bulk material's, and lack a thin layer's confinement, though a monolayer's are those of the lone sheet. A crystal's have r²SCAN's shift from spin–orbit coupling, which nothing else has, and a glass's lie in the tails of its bands. No energy has vibrations or temperature.", "known_errors": "Against 10 measured levels of dangling bonds at Si and SiC under SiO₂, HSE06 was 0.58 eV off on average (28% of the gap). That failed our check, as it did no better between like cases than predicting no change. On Si its +1/0 levels were on average 0.31 eV too low (28%), and its 0/−1 levels 0.13 eV too high (12%). On SiC those of a C adatom over a second-layer C, which may not be the measured centre, were 2.01 eV too high (62%). Against 46 measured levels of main-group defects in bulk crystals, placed in the middle of such stacks' channels, HSE06 gave a value for 43, and was 0.13 eV off on average (7% of the gap). That missed our marks, but beat predicting no change between like cases. Against 24 measured levels of transition metals placed likewise, HSE06 was 0.18 eV off on average (13% of the gap). That passed our check. Against 9 measured levels in insulators, which are less surely assigned, HSE06 gave a value for 7, and was 0.54 eV off on average (8% of the insulator's calculated gap), mostly too low. That missed our marks, but beat predicting no change between like cases. Against 36 measured valence offsets at insulators, HSE06 was 0.73 eV off on average (36% of their size), mostly too low. That missed our marks, but beat predicting no change between like cases. HSE06's isotropic hyperfine couplings were a median of 22% from 9 measured ones. That missed our marks, but beat predicting no change between like cases. A 4×4 k-mesh moved r²SCAN's formation energies of seven defects by up to 0.03 eV (about 1%) in a stack on Si that is 12 Å wide, and a Si vacancy's by 0.18 eV (about 5%) in one of 11 Å. The search for forms had one round unless the method says two, and it can miss a lower one, above all in a glass. After one round, a harder search put some charge over 0.1 eV lower in r²SCAN in 18 of 70 random defects, by 0.55 eV on average (19% of those formation energies) and up to 1.3. After two, a third round did so in 8 of 50 others, by 0.47 eV on average (23% of those formation energies) and up to 1.0. A state with fewer than two unpaired electrons had our DFT code's light search for lower electronic states, and its standard one lowered none of 180 such states. In 139 defects, VASP's r²SCAN levels on the same structures differed by 0.02 eV on average (0.8% of the first layer's HSE06 gap).", "notes": ["A cell of twice the area moves HSE06's energy of charge −2 by +0.15 eV, so the values aren't converged to better than that."], "conventions": "Edges, levels and orbitals count from each functional's own valence edge of monolayer WSe₂, where that layer comes nearest to the defect. A formation energy has the Fermi level there, and exchanges atoms with trigonal Se. A solid element has its r²SCAN structure, a dense k-mesh, and no spin unless it's Cr, Mn, Fe, Co or Ni. Atoms keep their numbers in the clean stack. The near atoms' places count from the defect's centre, with z across the layers. Each is at its periodic image nearest that, so a bond may cross the cell's edge. An IAO charge is an atom's charge in our DFT code's intrinsic atomic orbitals. A distortion leaves out any shift of the whole sheet against the film.", "the_site_in_the_clean_stack_in_HSE06": {"atoms": [{"atom": "Se25", "bonds_angstrom": ["W 2.520", "W 2.525", "W 2.528"], "bond_angles_degrees": [81.3, 81.3, 81.4], "iao_charge": -0.13}], "distances_between_its_neighbours_angstrom": [3.29, 3.29, 3.29]}, "band_edges_eV": {"HSE06": {"monolayer WSe₂": {"valence": 0.0, "conduction": 1.75}, "amorphous Al₂O₃": {"valence": -2.19, "conduction": 3.24}}, "HISS": {"monolayer WSe₂": {"valence": 0.0, "conduction": 1.82}, "amorphous Al₂O₃": {"valence": -2.79, "conduction": 3.72}}, "TASK": {"monolayer WSe₂": {"valence": 0.0, "conduction": 1.49}, "amorphous Al₂O₃": {"valence": -1.65, "conduction": 4.47}}, "r²SCAN": {"monolayer WSe₂": {"valence": 0.0, "conduction": 1.41}, "amorphous Al₂O₃": {"valence": -1.52, "conduction": 2.77}}}, "lowest held charges as the Fermi level rises through the gap of monolayer WSe₂": {"HSE06": ["0", "−1", "−2"], "HISS": ["0", "−1", "−2"], "TASK": ["0", "−1"], "r²SCAN": ["0", "−1"]}, "charge_transition_levels": [{"charges": "0/−1", "eV": {"HSE06": 1.19, "HISS": 1.09, "TASK": 1.32, "r²SCAN": 1.04}, "against monolayer WSe₂": {"in the gap": ["HSE06", "HISS", "TASK", "r²SCAN"]}, "in_HSE06": {"both_charges_can_be_the_lowest": true, "mass_weighted_distortion_angstrom_root_u": 5.1, "note": "The two charges differ in their bonds, so the distortion and any relaxation energy include that rebonding, which may have a barrier.", "note_on_the_distortion": "Its largest move is Al106's, about 8 Å from the defect, and may be a rearrangement of the stack's own. The atoms within 5 Å of the defect give 2.4 Å√u.", "from the edges of monolayer WSe₂, eV": {"over_valence": 1.19, "under_conduction": 0.56}, "from the edges of amorphous Al₂O₃, eV": {"over_valence": 3.38, "under_conduction": 2.06}, "at the fixed atoms of charge 0": {"vertical_level_eV": 1.45, "relaxation_energy_eV": 0.26}, "at the fixed atoms of charge −1": {"vertical_level_eV": 0.91, "relaxation_energy_eV": 0.27}, "eV in a cell of twice the area": 1.25}}, {"charges": "−1/−2", "eV": {"HSE06": 1.73, "HISS": 1.8, "TASK": 1.86, "r²SCAN": 1.53}, "against monolayer WSe₂": {"in the gap": ["HSE06", "HISS"], "over the conduction edge": ["TASK", "r²SCAN"]}, "in_HSE06": {"both_charges_can_be_the_lowest": true, "mass_weighted_distortion_angstrom_root_u": 4.1, "from the edges of monolayer WSe₂, eV": {"over_valence": 1.73, "under_conduction": 0.02}, "from the edges of amorphous Al₂O₃, eV": {"over_valence": 3.92, "under_conduction": 1.51}, "at the fixed atoms of charge −1": {"vertical_level_eV": 1.98, "relaxation_energy_eV": 0.25}, "at the fixed atoms of charge −2": {"vertical_level_eV": 1.49, "relaxation_energy_eV": 0.24}, "eV in a cell of twice the area": 1.83}}], "U = E(q+1) + E(q−1) − 2E(q), in eV, by q": {"−1": {"HSE06": 0.54, "HISS": 0.71, "TASK": 0.53, "r²SCAN": 0.48}}, "charge_states": [{"charge": "0", "formation_energy_eV": {"HSE06": 3.63, "HISS": 3.23, "r²SCAN": 3.07}, "in_HSE06": {"net_spin_moment_mu_B": 0, "atoms": [{"atom": "W38", "bonds_angstrom": {"Se24": 2.495, "Se27": 2.506, "Se39": 2.506, "Se28": 2.528, "Se40": 2.53, "W23": 3.074, "W35": 3.077}, "iao_charge": 0.3, "iao_charge_in_the_clean_stack": 0.32}, {"atom": "W23", "bonds_angstrom": {"Se24": 2.483, "Se13": 2.514, "Se10": 2.519, "Se11": 2.522, "Se14": 2.532, "W38": 3.074, "W35": 3.089}, "iao_charge": 0.3, "iao_charge_in_the_clean_stack": 0.32}, {"atom": "W35", "bonds_angstrom": {"Se24": 2.483, "Se36": 2.513, "Se21": 2.518, "Se22": 2.525, "Se37": 2.533, "W38": 3.077, "W23": 3.089}, "iao_charge": 0.31, "iao_charge_in_the_clean_stack": 0.33}], "distances_across_the_defect_angstrom": {"W38–W23": 3.07, "W38–W35": 3.08, "W23–W35": 3.09}, "largest_move_of_a_host_atom_angstrom": {"within 5 Å": 0.2, "beyond": 0.1}, "localised_orbitals": [{"eV": 1.45, "spin": "both", "filling": 0.0, "share_on_the_near_atoms": 0.73, "largest_shares": {"W35": 0.22, "W23": 0.17, "W38": 0.15}}, {"eV": 1.5, "spin": "both", "filling": 0.0, "share_on_the_near_atoms": 0.75, "largest_shares": {"W38": 0.21, "W23": 0.2, "W35": 0.15}}], "included_correction_for_periodic_images_eV": 0.0, "near_atoms_angstrom": {"W38": [-0.05, 1.69, 1.77], "W35": [1.5, -0.97, 1.8], "W23": [-1.59, -0.97, 1.8], "Se40": [1.55, 2.71, 0.09], "Se37": [3.16, -0.08, 0.1], "Se28": [-1.65, 2.71, 0.1], "Se22": [1.56, -2.85, 0.12], "Se14": [-3.26, -0.07, 0.13], "Se11": [-1.65, -2.84, 0.11], "Se24": [-0.04, -0.08, 3.53], "O212": [-0.2, 0.99, -3.5], "W45": [3.22, 1.82, 1.74], "W26": [-3.32, 1.83, 1.75], "W20": [-0.05, -3.84, 1.77], "O131": [0.9, -1.82, -3.86], "Al62": [0.45, -0.19, -4.51], "Se39": [1.55, 2.77, 3.37], "Se27": [-1.64, 2.76, 3.38], "Se36": [3.22, -0.08, 3.41], "Se13": [-3.31, -0.08, 3.41], "Se21": [1.61, -2.9, 3.42], "Se10": [-1.7, -2.89, 3.43]}}, "change of HSE06's formation energy in a cell of twice the area, eV": -0.02}, {"charge": "−1", "formation_energy_eV": {"HSE06": 4.81, "HISS": 4.32, "r²SCAN": 4.11}, "in_HSE06": {"net_spin_moment_mu_B": 1, "atoms": [{"atom": "W38", "bonds_angstrom": {"Se24": 2.491, "Se27": 2.519, "Se39": 2.521, "Se28": 2.531, "Se40": 2.534, "W35": 3.042, "W23": 3.048}, "iao_charge": 0.29, "iao_charge_in_the_clean_stack": 0.32}, {"atom": "W23", "bonds_angstrom": {"Se13": 2.489, "Se24": 2.49, "Se14": 2.516, "Se10": 2.535, "Se11": 2.537, "W38": 3.048}, "iao_charge": 0.27, "iao_charge_in_the_clean_stack": 0.32}, {"atom": "W35", "bonds_angstrom": {"Se36": 2.483, "Se24": 2.492, "Se37": 2.518, "Se22": 2.538, "Se21": 2.54, "W38": 3.042}, "iao_charge": 0.27, "iao_charge_in_the_clean_stack": 0.33}, {"atom": "Al106", "bonds_angstrom": {"O147": 1.712, "O184": 1.752, "O116": 1.796, "Se30": 2.523}, "bond_angles_degrees": [86.9, 102.2, 102.5, 107.3, 119.9, 134.1], "iao_charge": 1.22, "iao_charge_in_the_clean_stack": 1.32}, {"atom": "O191", "bonds_angstrom": {"Al78": 1.789, "Al110": 1.838, "Al109": 1.877}, "bond_angles_degrees": [91.0, 109.9, 156.3], "iao_charge": -0.91, "iao_charge_in_the_clean_stack": -0.87}], "distances_across_the_defect_angstrom": {"W38–W35": 3.04, "W38–W23": 3.05, "W23–W35": 3.25}, "new_bonds_angstrom": {"Se30–Al106": 2.52}, "broken_bonds_angstrom": {"Al106–O191": 2.76}, "largest_move_of_a_host_atom_angstrom": {"within 5 Å": 0.49, "beyond": 0.72}, "hirshfeld_spins": {"W35": 0.48, "W23": 0.47, "W38": -0.1, "W20": -0.08}, "hyperfine_couplings_MHz": [{"atom": "W38", "isotope": "W-183", "isotropic": -62.2, "principal_values": [-73.5, -58.2, -55.0]}, {"atom": "W35", "isotope": "W-183", "isotropic": -16.7, "principal_values": [-46.4, -5.8, 2.1]}, {"atom": "W23", "isotope": "W-183", "isotropic": -11.2, "principal_values": [-39.9, -1.9, 8.1]}, {"atom": "Se39", "isotope": "Se-77", "isotropic": 7.1, "principal_values": [-6.8, -4.5, 32.6]}], "localised_orbitals": [{"eV": -0.41, "spin": "down", "filling": 1.0, "share_on_the_near_atoms": 0.54, "largest_shares": {"W23": 0.14, "W35": 0.1, "W20": 0.08, "Se24": 0.06}}, {"eV": -0.04, "spin": "down", "filling": 1.0, "share_on_the_near_atoms": 0.5, "largest_shares": {"W38": 0.11, "W23": 0.1, "W35": 0.09, "W17": 0.06}}, {"eV": 0.91, "spin": "up", "filling": 1.0, "share_on_the_near_atoms": 0.77, "largest_shares": {"W35": 0.26, "W23": 0.26, "W38": 0.05}}, {"eV": 2.01, "spin": "down", "filling": 0.0, "share_on_the_near_atoms": 0.67, "largest_shares": {"W35": 0.16, "W23": 0.14, "W38": 0.1, "W26": 0.06}}, {"eV": 2.07, "spin": "up", "filling": 0.0, "share_on_the_near_atoms": 0.66, "largest_shares": {"W38": 0.27, "W23": 0.12, "W35": 0.11}}, {"eV": 2.14, "spin": "down", "filling": 0.0, "share_on_the_near_atoms": 0.63, "largest_shares": {"W38": 0.23, "W23": 0.12, "W35": 0.11, "W1": 0.04}}], "included_correction_for_periodic_images_eV": 0.03, "near_atoms_angstrom": {"W38": [-0.21, 1.49, 1.78], "W35": [1.42, -1.08, 1.86], "W23": [-1.83, -1.09, 1.85], "Se40": [1.39, 2.54, 0.12], "Se37": [3.02, -0.22, 0.12], "Se28": [-1.81, 2.53, 0.13], "Se22": [1.41, -2.98, 0.16], "Se14": [-3.45, -0.22, 0.13], "Se11": [-1.83, -2.97, 0.15], "Se24": [-0.21, -0.27, 3.55], "O212": [-0.14, 1.02, -3.54], "W45": [3.08, 1.66, 1.77], "W26": [-3.5, 1.66, 1.79], "O131": [0.95, -1.79, -3.9], "W20": [-0.21, -4.01, 1.78], "Se39": [1.39, 2.6, 3.39], "Al62": [0.5, -0.16, -4.55], "Se27": [-1.8, 2.59, 3.4], "Se36": [3.1, -0.22, 3.46], "Se21": [1.44, -3.07, 3.44], "Se13": [-3.51, -0.23, 3.47], "Se10": [-1.85, -3.06, 3.44], "Se30": [6.4, 5.49, 3.38], "O116": [5.76, 3.69, 6.18], "Al109": [-4.19, 4.05, 7.16], "O184": [-4.93, 5.46, 6.19], "O147": [5.15, -5.43, 6.55], "Al106": [6.55, 5.28, 5.89], "Al78": [-6.55, 3.0, 7.55], "O191": [-5.65, 4.36, 8.29], "Al110": [-5.18, 5.53, 9.62]}}, "change of HSE06's formation energy in a cell of twice the area, eV": 0.04, "higher_forms_without_the_electronic_search": {"HSE06": [{"eV_higher": 0.04, "net_spin_moment_mu_B": 1}]}}, {"charge": "−2", "formation_energy_eV": {"HSE06": 6.54, "HISS": 6.13, "r²SCAN": 5.64}, "in_HSE06": {"net_spin_moment_mu_B": 0, "atoms": [{"atom": "W38", "bonds_angstrom": {"Se39": 2.483, "Se24": 2.499, "Se40": 2.511, "Se28": 2.565, "Se27": 2.587, "W35": 2.814}, "iao_charge": 0.29, "iao_charge_in_the_clean_stack": 0.32}, {"atom": "W23", "bonds_angstrom": {"Se24": 2.483, "Se13": 2.484, "Se10": 2.5, "Se14": 2.521, "Se11": 2.533}, "iao_charge": 0.2, "iao_charge_in_the_clean_stack": 0.32}, {"atom": "W35", "bonds_angstrom": {"Se36": 2.476, "Se24": 2.495, "Se37": 2.508, "Se22": 2.566, "Se21": 2.595, "W38": 2.814}, "iao_charge": 0.28, "iao_charge_in_the_clean_stack": 0.33}, {"atom": "Al106", "bonds_angstrom": {"O147": 1.716, "O184": 1.755, "O116": 1.798, "Se30": 2.491}, "bond_angles_degrees": [86.5, 103.1, 104.1, 108.7, 118.9, 132.1], "iao_charge": 1.21, "iao_charge_in_the_clean_stack": 1.32}, {"atom": "O191", "bonds_angstrom": {"Al78": 1.786, "Al110": 1.832, "Al109": 1.88}, "bond_angles_degrees": [90.9, 110.1, 156.9], "iao_charge": -0.91, "iao_charge_in_the_clean_stack": -0.87}], "distances_across_the_defect_angstrom": {"W38–W35": 2.81, "W38–W23": 3.18, "W23–W35": 3.25}, "new_bonds_angstrom": {"Se30–Al106": 2.49}, "broken_bonds_angstrom": {"Al106–O191": 2.81}, "largest_move_of_a_host_atom_angstrom": {"within 5 Å": 0.48, "beyond": 1.12}, "localised_orbitals": [{"eV": 0.05, "spin": "both", "filling": 1.0, "share_on_the_near_atoms": 0.54, "largest_shares": {"W23": 0.1, "W38": 0.09, "W35": 0.08, "W26": 0.06}}, {"eV": 0.37, "spin": "both", "filling": 1.0, "share_on_the_near_atoms": 0.51, "largest_shares": {"W23": 0.1, "W35": 0.09, "W38": 0.08, "W20": 0.07}}, {"eV": 1.55, "spin": "both", "filling": 1.0, "share_on_the_near_atoms": 0.78, "largest_shares": {"W23": 0.28, "W35": 0.12, "W38": 0.11, "W26": 0.04}}], "included_correction_for_periodic_images_eV": 0.18, "near_atoms_angstrom": {"W38": [-0.04, 1.44, 1.79], "W35": [1.39, -0.98, 1.82], "W23": [-1.85, -1.17, 1.91], "Se40": [1.45, 2.54, 0.09], "Se28": [-1.76, 2.47, 0.18], "Se37": [3.04, -0.2, 0.1], "Se22": [1.38, -2.96, 0.18], "Se14": [-3.43, -0.27, 0.16], "Se11": [-1.84, -3.0, 0.16], "Se24": [-0.24, -0.29, 3.58], "O212": [-0.12, 1.03, -3.55], "W45": [3.11, 1.67, 1.78], "W26": [-3.52, 1.6, 1.81], "O131": [0.93, -1.79, -3.92], "W20": [-0.24, -4.04, 1.79], "Se39": [1.42, 2.6, 3.42], "Se27": [-1.77, 2.53, 3.38], "Al62": [0.49, -0.15, -4.57], "Se36": [3.08, -0.23, 3.46], "Se21": [1.42, -3.03, 3.4], "Se13": [-3.53, -0.26, 3.51], "Se10": [-1.87, -3.12, 3.47], "Se30": [6.41, 5.48, 3.38], "Al109": [-4.18, 4.06, 7.15], "O116": [5.77, 3.7, 6.19], "O184": [-4.93, 5.47, 6.2], "O147": [5.16, -5.42, 6.55], "Al106": [6.55, 5.28, 5.86], "Al78": [-6.54, 3.01, 7.55], "O191": [-5.63, 4.35, 8.31], "Al110": [-5.17, 5.53, 9.62]}}, "change of HSE06's formation energy in a cell of twice the area, eV": 0.15, "higher_forms_without_the_electronic_search": {"HSE06": [{"eV_higher": 0.13, "net_spin_moment_mu_B": 0}], "r²SCAN": [{"eV_higher": 0.12, "net_spin_moment_mu_B": 0}]}}], "to_add_to_HSE06's_formation_energies_eV": {"with Se from monolayer WSe₂ that is in equilibrium with the element W": -0.95}, "charges_tried_and_not_held": {"HSE06": {"+1": "a hole lay in the stack's own filled states, wholly or in part"}, "r²SCAN": {"+4": "a hole lay in the stack's own filled states, wholly or in part", "+3": "a hole lay in the stack's own filled states, wholly or in part", "+2": "a hole lay in the stack's own filled states, wholly or in part", "+1": "a hole lay in the stack's own filled states, wholly or in part"}}, "agreement_of_the_functionals": {"formation_energies_of_one_sign": "3 of 3"}, "run_times": ["r²SCAN relaxation in our DFT code (220 atoms): 133 s on 16 vCPUs (AMD EPYC).", "search of the defect's forms with the learned potential PET-MAD, 2 runs (219 atoms): 175 to 237 s each on 16 vCPUs (AMD EPYC, Intel Xeon).", "r²SCAN single point with a search for lower states in our DFT code (220 atoms): 331 s on 16 vCPUs (AMD EPYC).", "r²SCAN rough single points on the proposed forms in our DFT code, 2 runs (219 atoms): 92 to 98 s each on 16 vCPUs (AMD EPYC 9755, Intel Xeon 6975P-C).", "r²SCAN relaxation in our DFT code, 26 runs (219 to 220 atoms): 14 to 39 s each on one H100.", "relaxations with a learned potential, and not DFT, 6 runs (219 atoms): 4 to 11 s each on one shared H100.", "r²SCAN single point with a search for lower states in our DFT code, 3 runs (219 atoms): 16 to 22 s each on one H100.", "HSE06 relaxation in our DFT code, 2 runs (220 to 440 atoms): 34 to 50 s each on one H200.", "HSE06 single point with a search for lower states in our DFT code (220 atoms): 45 s on one H200.", "HSE06 relaxation in our DFT code, 9 runs (219 to 439 atoms): 22 to 110 s each on one H100.", "HSE06 single point with a search for lower states in our DFT code, 7 runs (219 atoms): 42 to 89 s each on one H100.", "HISS single point with a search for lower states in our DFT code, 4 runs (219 to 220 atoms): 64 to 156 s each on one H100.", "TASK single point with a search for lower states in our DFT code, 3 runs (219 atoms): 17 to 23 s each on one H100.", "TASK single point with a search for lower states in our DFT code (220 atoms): 304 s on 16 vCPUs (AMD EPYC)."]}